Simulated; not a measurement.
{"formula": "Tl3TcBr7", "space_group": "Cm", "property": "relaxed structure and formation energy", "method": {"name": "r²SCAN+rVV10", "program": "our DFT code"}, "notes": ["DFT took every step of the relaxation. No distortion of lower symmetry was looked for, except any that an order of spins or orbitals brings, so the crystal may be unstable against one.", "The values with spin–orbit coupling rest on a further run, with no atom moved and the spins started along c. All the others leave it out. In our tests on six compounds, our DFT code and VASP differed by 0.01 eV per atom on average in the coupling's effect on the formation energy.", "The hull is built from a list of measured and predicted phases of these elements, in the same method. Most of those were relaxed by a learned potential and then loosely by DFT, which in a few left the potential's cell as it was.", "In our tests the cohesive energies of 22 transition metals missed by 0.4 eV per atom on average, and a compound carries its elements' errors in proportion.", "Without spin–orbit coupling, which lowers free atoms of Tl, Pb, Bi and Po, the cohesive energy is too high.", "The density takes Tc's mass number as 98.", "A label such as Tl1 counts that element's sites, in the structure's order.", "The formation energy is relative to hcp Tl, hcp Tc and solid Br₂.", "Our list of phases has no other structure of this formula, so none was compared.", "Technetium has no stable isotope, so this crystal is radioactive.", "Its gap is called direct or indirect in the zone of the magnetic cell, which is twice as large as the crystal's primitive cell and folds its bands.", "Without a U, the gap in r²SCAN+rVV10 of a compound with moments on an open d shell can be several times too narrow.", "r²SCAN+rVV10 can choose the wrong magnetic order, or give one to a crystal that really has none."], "caution": "Some of these results are doubtful; see the notes after them.", "values": {"formation_energy_eV_per_atom": -0.762, "energy_above_hull_meV_per_atom": 78, "cohesive_energy_eV_per_atom": 2.95, "band_gap_eV": 1.41, "gap_is_direct": false, "least_direct_gap_eV": 1.45, "density_g_per_cm3": 5.87, "volume_Å3_per_atom": 32.66, "magnetic_order": "antiferromagnetic", "kind_of_order_is_decided_in_this_method": true, "net_moment_μB_per_formula_unit": 0.0, "formation_energy_with_spin_orbit_eV_per_atom": -0.716, "band_gap_with_spin_orbit_eV": 1.34, "dimensions_of_bonding": 3, "is_polar": true, "nearest_neighbours_Å": {"Tc–Br": 2.51, "Tl–Br": 2.9}, "neighbours": {"Tl1": "3 Br (1 at 2.90, 1 at 3.27 and 1 at 3.45 Å) [TlBr₃, flat, with angles of 70, 86 and 156°; 2 more Br at 3.81 Å]", "Tl2": "7 Br at 3.05 to 3.40 Å", "Tc": "6 Br (2 at 2.51, 1 at 2.52 and 3 at 2.53 Å) [TcBr₆ octahedron]", "Br1 and Br2": "1 Tc at 2.52 to 2.53 Å and 3 Tl at 3.25 to 3.45 Å", "Br3": "3 Tl (1 at 2.90 and 2 at 3.05 Å)", "Br4 and Br5": "1 Tc at 2.51 to 2.53 Å and 2 Tl at 3.26 to 3.40 Å"}, "lowest_mixture_of_other_formulas": [{"formula": "Tl2TcBr6", "space_group": "Fm-3m", "share_of_atoms": 0.818, "formation_energy_eV_per_atom": -0.815, "structure_is_from": "OQMD"}, {"formula": "TlBr", "space_group": "Pm-3m", "share_of_atoms": 0.182, "formation_energy_eV_per_atom": -0.954, "structure_is_from": "the Materials Project"}], "energy_above_that_mixture_meV_per_atom": 78}, "structure": {"cell": {"a": 9.956, "b": 10.409, "c": 7.479, "beta": 112.04}, "sites": [["Tl", "2a", 0, 0, 0], ["Tl", "4b", 0.0235, 0.2541, 0.4269], ["Tc", "2a", 0.5169, 0, 0.9183], ["Br", "2a", 0.371, 0, 0.1312], ["Br", "2a", 0.6609, 0, 0.7037], ["Br", "2a", 0.9851, 0, 0.6052], ["Br", "4b", 0.1853, 0.3265, 0.117], ["Br", "4b", 0.3578, 0.1743, 0.7155]], "relaxed_in": "r²SCAN+rVV10", "before_relaxation": {"source": "a calculated one from the Alexandria database", "space_group": "Cm", "cell": {"a": 10.71, "b": 10.406, "c": 8.067, "beta": 113.84}, "sites": [["Tl", "2a", 0, 0, 0], ["Tl", "4b", 0.011, 0.2713, 0.5027], ["Tc", "2a", 0.4987, 0, 0.9863], ["Br", "2a", 0.3497, 0, 0.1636], ["Br", "2a", 0.6511, 0, 0.8108], ["Br", "2a", 0.9525, 0, 0.6106], ["Br", "4b", 0.146, 0.3241, 0.188], ["Br", "4b", 0.3512, 0.1729, 0.7744]]}}, "notes_on_the_results": {"notes": ["The crystal's relaxation moved far from the starting structure.", "Through its 3 Br, Tl1 shares corners with 6 Tl (Tl–Br–Tl 111 to 121°) and 2 Tc. Through its 7 Br, Tl2 shares edges with 3 Tl and 2 Tc, and corners with 4 Tl and 2 Tc. Through its 6 Br, Tc shares edges with 4 Tl, and corners with 6 Tl.", "Started from a learned potential's guess instead, DFT relaxes the crystal into another form, which isn't clearly lower."], "on_the_method": {"known_error": "On compounds with a large volume per atom in our tests, it missed measured formation enthalpies by 0.06 eV per atom and volumes by 1.7% on average. Its competing phases and elements may have used any of our builds. Put on one zero, their energies agreed within 0.13 meV per atom in nine of ten, but about one magnetic run in fifty ended in another state."}}, "run_times": {"relaxation_and_ground_state": ["The learned potential PET-MAD, first guess at the structure, which DFT may not use (11 atoms): 20 s on 4 vCPUs (Intel Xeon).", "Our DFT code, r²SCAN+rVV10 single point, 16 runs: from 11 s (11 atoms, 18 k-points, light settings) to 29 s (22 atoms, 9 k-points, spin-polarised, light settings) on 4 vCPUs, summing to 4.8 min.", "Our DFT code, r²SCAN+rVV10 single point, 13 runs (spin-polarised, light settings): from 6 s (22 atoms, 12 k-points) to 22 s (22 atoms, 24 k-points) on 16 vCPUs, summing to 2.5 min.", "Our DFT code, r²SCAN+rVV10 relaxation, 9 runs (spin-polarised): from 10 s (11 atoms, 18 k-points, 2 steps) to 64 s (11 atoms, 60 k-points, 10 steps) on 16 vCPUs (Intel Xeon), summing to 4.6 min.", "Our DFT code, r²SCAN+rVV10 single point with band energies, 3 runs (22 atoms, spin-polarised): from 15 s (12 k-points, bands at 11 k-points) to 88 s (60 k-points, bands at 47 k-points) on 16 vCPUs (Intel Xeon), summing to 3.0 min.", "Our DFT code, r²SCAN+rVV10+SOC single point with band energies (22 atoms, 12 k-points, bands at 11 k-points): 49 s on 16 vCPUs (Intel Xeon).", "Together these used 3.3 vCPU-hours."]}}